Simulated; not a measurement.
{"formula": "Cu3PS4", "space_group": "Pmn2_1", "property": "relaxed structure and ground state", "method": {"name": "SCAN", "program": "VASP 6.6.1", "in_general": "The crystal is relaxed with density functional theory in VASP, a plane-wave PAW code, using SCAN, a meta-GGA functional, with spin. DFT starts from a learned potential's guess (PET-MAD or PET-OMat) where that lies near the starting structure, and from the starting structure too where the guess goes far. A few collinear magnetic orders are tried wherever a moment survives, and the relaxation keeps the starting symmetry unless such an order lowers it. All this is at 0 K, for perfectly ordered crystals, without zero-point energy, spin–orbit coupling, a Hubbard U or long-range dispersion forces. VASP gives the energies, forces and stresses, and our own optimiser moves the atoms and the cell, with the stress corrected for the finite cutoff."}, "structure": {"cell": {"a": 7.213, "b": 6.269, "c": 6.019}, "sites": [["Cu", "2a", 0, 0.1512, 0], ["Cu", "4b", 0.2473, 0.3244, 0.4935], ["P", "2a", 0, 0.8254, 0.5038], ["S", "2a", 0, 0.1359, 0.6231], ["S", "2a", 0, 0.8212, 0.1589], ["S", "4b", 0.2371, 0.6682, 0.619]], "relaxed_in": "SCAN", "starting_structure": "a measured one from the Crystallography Open Database", "before_relaxation": {"space_group": "Pmn2_1", "cell": {"a": 7.282, "b": 6.339, "c": 6.075}, "sites": [["Cu", "2a", 0, 0.1475, 0], ["Cu", "4b", 0.2456, 0.3216, 0.489], ["P", "2a", 0, 0.8234, 0.5016], ["S", "2a", 0, 0.1281, 0.6193], ["S", "2a", 0, 0.8175, 0.1601], ["S", "4b", 0.233, 0.668, 0.6119]]}}, "values": {"volume_Å3_per_atom": 17.01, "density_g_per_cm3": 4.27, "formation_energy_eV_per_atom": -0.366, "band_gap_eV": 1.43, "least_direct_gap_eV": 1.49, "magnetic_order": "none"}, "measured": ["Measured at an unlisted temperature: a = 7.282 Å, b = 6.339 Å and c = 6.075 Å (Zeitschrift für Kristallographie 217, 51, 2002; COD 8104123). The relaxed volume is 2.9% smaller. In the measured cell, the relaxed fractional coordinates put every atom within 0.05 Å of its measured place."], "notes_on_the_results": {"notes": ["Relaxed Cu₃PS₄: space group Pmn2_1, 16 atoms in the primitive cell, 17.01 Å³ per atom, 4.27 g/cm³", "Neighbours: Cu1 has 4 S (1 at 2.27, 1 at 2.28 and 2 at 2.32 Å) [CuS₄ tetrahedron]. Cu2 has 4 S at 2.26 to 2.29 Å [CuS₄ tetrahedron, angles 105 to 114°]. P has 4 S (1 at 2.07, 1 at 2.08 and 2 at 2.09 Å). S1 has 1 P at 2.07 Å and 3 Cu (1 at 2.27 and 2 at 2.28 Å). S2 has 1 P at 2.08 Å and 3 Cu (2 at 2.27 and 1 at 2.28 Å). S3 has 1 P at 2.09 Å and 3 Cu (1 at 2.26, 1 at 2.29 and 1 at 2.32 Å). The shortest Cu–Cu distance is 3.49 Å.", "Formation energy: −0.366 eV per atom, from fcc Cu (space group Fm-3m), black P (space group Cmce; measured enthalpies usually start from red P or else from white P, which lies higher) and orthorhombic S₈ (space group Fddd).", "Magnetism: no moments survive from a start with parallel spins.", "Band gap (SCAN): 1.43 eV, indirect, from the zone-boundary point k = (0, 0.5, 0) to a point near k = (0, 0, 0.4). The least direct gap is 1.49 eV, at Γ. Here k is in the reciprocal axes of the conventional cell."]}, "run_times": {"this_calculation": ["VASP, SCAN single point (16 atoms, 3×3×3 k-mesh, spin-polarised, light settings): 6.2 min on 4 vCPUs (AMD EPYC).", "VASP, SCAN single point (16 atoms, 72 k-points): 3.3 min on 16 vCPUs (AMD EPYC).", "The learned potential PET-OMat, finite-difference Hessian to precondition DFT's relaxation (16 atoms): 12 s on 4 vCPUs (Intel Xeon).", "VASP, SCAN relaxation (16 atoms, 3×3×3 k-mesh, 3 steps): 5.2 min on 16 vCPUs (AMD EPYC).", "VASP, SCAN single point with band energies (16 atoms, 36 k-points, bands at 100 k-points): 7.9 min on 16 vCPUs (AMD EPYC).", "Together these used 4.8 vCPU-hours."]}}